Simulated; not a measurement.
{"formula": "ScAl7N8", "space_group": "Cm", "property": "a dopant's or impurity's charge states, levels and formation energy", "of": {"defect": "interstitial Ar"}, "series": ["Guests between the atoms in ScAl7N8 (Cm)", "Ar between the atoms in different crystals"], "results": {"r²SCAN": {"method": {"name": "r²SCAN supercell at one k-point, searched from several starting structures in PBEsol, corrected for its size, and set against HSE06's band edges, with the energies of the states that are stable or nearly so from a larger supercell of 128 atoms", "program": "VASP 6.6.1 for the supercells and the alignment of the band edges, and our DFT code for the host's permittivities, gap in HSE06 and competing phases, with our own scripts for the search, the relaxations and the size correction", "known_error": "As it's run here, against 10 measured levels of interstitials (all in Si or Ge), this method was 0.08 eV off on average, or 7% of the gap (18% at worst), where guessing mid-gap is 27% off. Any that it didn't find in the gap (2) count as at its edge. That passed our mark. The tests of the method as it's run here weren't blind: the calculation, and our rules for which values count, were refined after results on those cases had been seen, though nothing was fitted to them. Formation energies were checked only for 8 interstitial 3d metals in Si, and were 0.43 eV (16%) from measured ones on average, and mostly too low.", "formation_energies": "They are VASP's, all lowered by 0.02 eV, which is our DFT code's difference from it on single points at a charge of 0, each with its own elements. That is because VASP's PAW files here are lighter."}, "values": {"host_band_gap_in_HSE06_eV": 5.35, "stable_charges": [3, 2, 1, 0], "further_charges_may_be_stable": true, "transition_levels": [{"charges": "+3/+2", "above_valence_band_eV": 1.27, "below_conduction_band_eV": 4.07}, {"charges": "+2/+1", "above_valence_band_eV": 1.72, "below_conduction_band_eV": 3.63}, {"charges": "+1/0", "above_valence_band_eV": 1.93, "below_conduction_band_eV": 3.42}], "formation_energy_with_fermi_level_at_valence_band_top_eV": {"+3": 4.08, "+2": 5.35, "+1": 7.07, "0": 9.0, "-1": 14.52, "-2": 20.13}, "formation_energy_with_fermi_level_in_mid_gap_eV": 9.0, "growth_for_these_energies": {"favours_the_defect": "most", "chemical_potentials_from_elements_at_0_K_eV": {"Ar": 0.0}, "in_equilibrium_with": ["elemental Ar"]}, "unpaired_electrons": {"+3": 1, "+2": 0, "+1": 1, "0": 0}, "capture_of_a_carrier": {"charge_before": 1, "captures": "electron", "zero_phonon_line_eV": 3.42, "relaxation_energy_eV": 0.98, "mean_phonon_energy_meV": 75, "huang_rhys_factor": 13.1, "classical_barrier_to_nonradiative_capture_eV": 1.51, "emission_peak_if_radiative_eV": 2.43, "emission_width_at_300_K_eV": 0.67}}, "bader_charges": {"method": "Bader's partition of r²SCAN's density in our DFT code, on VASP's structures and spins, in units of e. They are usually much smaller than formal charges.", "by_the_cell's_charge": {"+4": {"guest": -0.15, "nearest_neighbours": [{"element": "Sc", "count": 1, "mean_charge": 1.93, "in_the_perfect_crystal": 1.87}, {"element": "Al", "count": 7, "mean_charge": 2.5, "in_the_perfect_crystal": 2.5}, {"element": "N", "count": 5, "mean_charge": -2.05, "in_the_perfect_crystal": -2.43}]}, "+3": {"guest": -0.15, "nearest_neighbours": [{"element": "Sc", "count": 1, "mean_charge": 1.93, "in_the_perfect_crystal": 1.87}, {"element": "Al", "count": 4, "mean_charge": 2.49, "in_the_perfect_crystal": 2.5}, {"element": "N", "count": 3, "mean_charge": -2.02, "in_the_perfect_crystal": -2.5}]}, "+2": {"guest": -0.16, "nearest_neighbours": [{"element": "Sc", "count": 1, "mean_charge": 1.91, "in_the_perfect_crystal": 1.87}, {"element": "Al", "count": 4, "mean_charge": 2.49, "in_the_perfect_crystal": 2.5}, {"element": "N", "count": 3, "mean_charge": -2.17, "in_the_perfect_crystal": -2.5}]}, "+1": {"guest": -0.15, "nearest_neighbours": [{"element": "Al", "count": 3, "mean_charge": 2.5, "in_the_perfect_crystal": 2.5}, {"element": "N", "count": 3, "mean_charge": -2.16, "in_the_perfect_crystal": -2.44}]}, "0": {"guest": -0.22, "nearest_neighbours": [{"element": "Sc", "count": 1, "mean_charge": 1.88, "in_the_perfect_crystal": 1.87}, {"element": "Al", "count": 3, "mean_charge": 2.5, "in_the_perfect_crystal": 2.5}, {"element": "N", "count": 3, "mean_charge": -2.34, "in_the_perfect_crystal": -2.44}]}}}, "second_code": {"method": "Our DFT code repeated the stable states in r²SCAN as single points on VASP's structures and spins, with its own PAW files and its own energies of the elements. It then searched each for a lower electronic state, with the spin free and the atoms held. The structures, the band edges, any change in a larger supercell and any hydrogen-like estimate are taken from the first calculation, so those aren't checked.", "levels_above_valence_band": {"(+3/+2)": {"VASP_eV": 1.27, "dft_eV": 1.29, "difference_as_percent_of_the_gap": 0.4}, "(+2/+1)": {"VASP_eV": 1.72, "dft_eV": 1.73, "difference_as_percent_of_the_gap": 0.3}, "(+1/0)": {"VASP_eV": 1.93, "dft_eV": 1.92, "difference_as_percent_of_the_gap": -0.3}}, "formation_energy_from_the_elements_in_mid_gap": {"VASP_eV": 9.01, "dft_eV": 9.0, "difference_as_percent": -0.2}, "search_by_charge": {"+4": "It found no state more than 0.05 eV lower.", "+3": "It found no state more than 0.05 eV lower.", "+2": "It found no state more than 0.05 eV lower.", "+1": "It found no state more than 0.05 eV lower.", "0": "It found no state more than 0.05 eV lower."}}, "g0w0": {"method": "Our DFT code ran G₀W₀ from r²SCAN, without spin–orbit coupling, on the host's own cell, with a k-mesh of 3×3×3, and on the defect's closed shells, with the supercell's 64 sites and one k-point. A closed shell's quasiparticle gives the level with the atoms held, and our own code corrects that for the cell's size, taking its charge as a point. VASP's energy of the relaxation that follows is added where an electron leaves, and subtracted where one arrives. A level that takes several electrons at once is the mean of its steps. These levels weren't converged in the cell's size or checked against measurements, and a d or f level can depend strongly on the functional from which G₀W₀ starts.", "host's_gap_eV": 5.98, "levels": {"(+3/+2)": {"r²SCAN's_level_as_percent_of_HSE06's_gap": 24, "G₀W₀'s_level_above_its_valence_band_eV": 1.23, "as_percent_of_its_gap": 21, "steps": [{"from_charge": 2, "to_charge": 3, "G₀W₀'s_level_with_the_atoms_held_eV": 0.35, "r²SCAN's_relaxation_energy_in_the_first_supercell_eV": 0.74, "change_in_a_larger_supercell_eV": 0.14}]}, "(+2/+1)": {"r²SCAN's_level_as_percent_of_HSE06's_gap": 32, "G₀W₀'s_level_above_its_valence_band_eV": 2.1, "as_percent_of_its_gap": 35, "steps": [{"from_charge": 2, "to_charge": 1, "G₀W₀'s_level_with_the_atoms_held_eV": 5.19, "r²SCAN's_relaxation_energy_in_the_first_supercell_eV": 3.08, "change_in_a_larger_supercell_eV": -0.01}]}, "(+1/0)": {"r²SCAN's_level_as_percent_of_HSE06's_gap": 36, "G₀W₀'s_level_above_its_valence_band_eV": 1.94, "as_percent_of_its_gap": 32, "steps": [{"from_charge": 0, "to_charge": 1, "G₀W₀'s_level_with_the_atoms_held_eV": 0.82, "r²SCAN's_relaxation_energy_in_the_first_supercell_eV": 0.75, "change_in_a_larger_supercell_eV": 0.38}]}}}}, "HSE06": {"method": {"name": "HSE06 supercell at one k-point, with the atoms relaxed from where r²SCAN left them after a search in PBEsol, and corrected for its size, with r²SCAN's changes of energy in a larger supercell of 128 atoms", "program": "Our DFT code, after the semilocal runs in VASP 6.6.1, with our own scripts for the search, the relaxations and the size correction", "known_error": "As it's run here, against 9 measured levels of interstitials (all in Si or Ge), this method was 0.13 eV off on average, or 12% of the gap (28% at worst), where guessing mid-gap is 26% off. Any that it didn't find in the gap (2) count as at its edge. That missed our pass mark, since it lacked over a fifth of the levels. It gave no value for 1 more. The tests of the method as it's run here weren't blind: the calculation, and our rules for which values count, were refined after results on those cases had been seen, though nothing was fitted to them."}, "values": {"host_band_gap_eV": 5.35, "stable_charges": [3, 2, 0], "further_charges_may_be_stable": true, "transition_levels": [{"charges": "+3/+2", "above_valence_band_eV": 1.25, "below_conduction_band_eV": 4.1}, {"charges": "+2/0", "above_valence_band_eV": 1.81, "below_conduction_band_eV": 3.53}]}}, "DD-RSH-CAM": {"method": {"name": "DD-RSH-CAM supercell at one k-point, with the atoms relaxed from where r²SCAN left them after a search in PBEsol, and corrected for its size, with r²SCAN's changes of energy in a larger supercell of 128 atoms", "program": "Our DFT code, after the semilocal runs in VASP 6.6.1, with our own scripts for the search, the relaxations and the size correction", "known_error": "As it's run here, against 9 measured levels of interstitials (all in Si or Ge), this method was 0.23 eV off on average, or 20% of the gap (54% at worst), and mostly too high, where guessing mid-gap is 26% off. Any that it didn't find in the gap (2) count as at its edge. That missed our pass mark, since it lacked over a fifth of the levels. It gave no value for 1 more. The tests of the method as it's run here weren't blind: the calculation, and our rules for which values count, were refined after results on those cases had been seen, though nothing was fitted to them."}, "values": {"host_band_gap_eV": 6.0, "stable_charges": [3, 2, 1, 0], "further_charges_may_be_stable": true, "transition_levels": [{"charges": "+3/+2", "above_valence_band_eV": 1.9, "below_conduction_band_eV": 4.11}, {"charges": "+2/+1", "above_valence_band_eV": 2.36, "below_conduction_band_eV": 3.65}, {"charges": "+1/0", "above_valence_band_eV": 2.36, "below_conduction_band_eV": 3.64}], "capture_of_a_carrier": {"charge_before": 1, "captures": "electron", "zero_phonon_line_eV": 3.64, "relaxation_energy_eV": 1.15, "mean_phonon_energy_meV": 76, "huang_rhys_factor": 15.2, "classical_barrier_to_nonradiative_capture_eV": 1.36, "emission_peak_if_radiative_eV": 2.49, "emission_width_at_300_K_eV": 0.73}}}}, "agreement": "The functionals r²SCAN, HSE06 and DD-RSH-CAM agree that this defect can turn positive (a donor level), but not on its charges: in r²SCAN and DD-RSH-CAM it is stable at a charge of +3, +2, +1 and 0; in HSE06 at +3, +2 and 0. A level counts here however deep it is, and needn't dope the crystal. Further charges may be stable in each. Of the levels that can be compared, (+3/+2) differs most: r²SCAN, HSE06 and DD-RSH-CAM put it 24%, 23% and 32% of the way up their gaps, and differ by 9% of the gap. These results aren't independent: the hybrids start from r²SCAN's structures and spins, or from each other's, and try no other charge, and r²SCAN takes HSE06's band edges.", "formation_energy_from_the_elements_in_mid_gap": {"about": "The guest comes from its element at 0 K, and any atom that it replaces returns to its own, so no compound limits their chemical potentials. The Fermi level is in the middle of HSE06's gap, and each method has its own lowest charge there. The elements have r²SCAN's structures and magnetic orders in each method, but for weak moments and moves worth under 0.05 eV, and any change that r²SCAN found in a larger supercell is added in each. Unless it's noted otherwise, the r²SCAN and rev-vdW-DF2 values are VASP's, shifted by our DFT code's difference from it on single points in r²SCAN. The HSE06 value comes from the same code and supercells as its levels, with no dispersion forces. The rev-vdW-DF2 value comes from single points in VASP on r²SCAN's structures and spins, at each charge within 0.5 eV of the lowest in r²SCAN. HSE06's and rev-vdW-DF2's formation energies haven't been checked against measurements.", "r²SCAN": {"program": "VASP, shifted towards our DFT code", "charge": 0, "energy_eV": 9.0}, "HSE06": {"program": "our DFT code", "charge": 0, "energy_eV": 8.97, "by_charge_with_fermi_level_at_valence_band_top_eV": {"+3": 4.09, "+2": 5.34, "0": 8.97}}, "rev-vdW-DF2": {"program": "VASP, shifted towards our DFT code", "charge": 0, "energy_eV": 8.73}, "agreement": {"on_the_sign": "they agree", "spread_eV": 0.27, "spread_as_percent_of_the_mean_size": 3}}, "explaining_quantities": {"about": "These are for the first supercell, and the charges that came out stable, except those whose energy is only an estimate. Each functional relaxes from the last one's structure, and stops once it's predicted to gain under 8 meV more (16 in r²SCAN, after its first step), so distances may be a few hundredths of an Å off its own minimum, or still the last one's. One k-point can split bonds that should be equal, by as much as 6% for a soft centre in a narrow gap, and so a splitting of that size doesn't show a real distortion. A guest's move off its site may be false too. Orbitals are Kohn–Sham ones at the supercell's one k-point, which misses the band edges, and count from that functional's own valence-band top with no correction for the cell's charge, so they aren't transition levels. The nearest atoms needn't all be bonded.", "host_band_edges_on_r²SCAN's_structure_with_the_mean_potentials_aligned": {"r²SCAN": {"valence_band_top_eV": 0.0, "conduction_band_bottom_eV": 4.67}, "HSE06": {"valence_band_top_eV": -0.62, "conduction_band_bottom_eV": 4.72}}, "host_static_permittivity_in_r²SCAN_principal_values": [8.4, 8.5, 10.1], "r²SCAN": {"moments_and_shares": "within VASP's atomic spheres", "by_charge": {"+4": {"is_settled": false, "nearest_atoms_Å": {"Al": [2.5, 2.5, 2.55, 2.56], "N": [2.56, 2.9, 2.9, 2.9, 2.91, 3.09]}, "largest_move_of_a_host_atom_Å": 2.11, "the_cell's_moment_μB": 2, "moment_on_the_guest_μB": 0.0, "highest_filled_orbital": {"eV": 0.28, "percent_on_the_guest": 0}, "lowest_empty_orbital": {"eV": 1.5, "percent_on_the_guest": 1}}, "+3": {"nearest_atoms_Å": {"Al": [2.39, 2.39, 2.63, 2.87], "N": [2.46, 2.86, 2.87, 2.98, 2.99]}, "largest_move_of_a_host_atom_Å": 2.04, "the_cell's_moment_μB": 1, "moment_on_the_guest_μB": 0.0, "highest_filled_orbital": {"eV": 0.38, "percent_on_the_guest": 1}, "lowest_empty_orbital": {"eV": 1.95, "percent_on_the_guest": 0}}, "+2": {"nearest_atoms_Å": {"Al": [2.39, 2.39, 2.61, 2.82], "N": [2.42, 2.86, 2.86, 2.98, 2.98]}, "largest_move_of_a_host_atom_Å": 1.98, "the_cell's_moment_μB": 0, "highest_filled_orbital": {"eV": 1.2, "percent_on_the_guest": 0}, "lowest_empty_orbital": {"eV": 4.55, "percent_on_the_guest": 0}}, "+1": {"nearest_atoms_Å": {"N": [2.1, 2.49, 2.5], "Al": [2.17, 2.5, 2.56]}, "largest_move_of_a_host_atom_Å": 1.11, "the_cell's_moment_μB": 1, "moment_on_the_guest_μB": 0.13, "highest_filled_orbital": {"eV": 0.11, "percent_on_the_guest": 11}, "lowest_empty_orbital": {"eV": 1.71, "percent_on_the_guest": 15}}, "0": {"nearest_atoms_Å": {"Al": [2.16, 2.5, 2.55, 2.64], "N": [2.26, 2.46, 2.48, 2.65, 2.69], "Sc": [2.49]}, "largest_move_of_a_host_atom_Å": 1.1, "the_cell's_moment_μB": 0, "highest_filled_orbital": {"eV": 0.84, "percent_on_the_guest": 12}, "lowest_empty_orbital": {"eV": 4.98, "percent_on_the_guest": 0}}}}, "HSE06": {"moments_and_shares": "Hirshfeld's and Voronoi's, in our DFT code", "by_charge": {"+4": {"is_settled": false, "nearest_atoms_Å": {"Al": [2.51, 2.51, 2.55, 2.56], "N": [2.57, 2.9, 2.9, 2.9, 2.91, 3.1]}, "largest_move_of_a_host_atom_Å": 2.12, "the_cell's_moment_μB": 2, "moment_on_the_guest_μB": 0.01, "highest_filled_orbital": {"eV": 0.26, "percent_on_the_guest": 0}, "lowest_empty_orbital": {"eV": 2.6, "percent_on_the_guest": 1}}, "+3": {"nearest_atoms_Å": {"Al": [2.41, 2.41, 2.62, 2.85], "N": [2.44, 2.88, 2.88, 3.0, 3.0]}, "largest_move_of_a_host_atom_Å": 2.05, "the_cell's_moment_μB": 1, "moment_on_the_guest_μB": 0.01, "highest_filled_orbital": {"eV": 0.39, "percent_on_the_guest": 1}, "lowest_empty_orbital": {"eV": 3.02, "percent_on_the_guest": 1}}, "+2": {"nearest_atoms_Å": {"Al": [2.41, 2.41, 2.62, 2.8], "N": [2.41, 2.86, 2.86, 2.98, 2.98]}, "largest_move_of_a_host_atom_Å": 1.98, "the_cell's_moment_μB": 0, "highest_filled_orbital": {"eV": 1.19, "percent_on_the_guest": 1}, "lowest_empty_orbital": {"eV": 5.35, "percent_on_the_guest": 1}}, "0": {"nearest_atoms_Å": {"Al": [2.17, 2.51, 2.55, 2.64], "N": [2.27, 2.47, 2.48, 2.63, 2.68], "Sc": [2.49]}, "largest_move_of_a_host_atom_Å": 1.1, "the_cell's_moment_μB": 0, "highest_filled_orbital": {"eV": 0.74, "percent_on_the_guest": 9}, "lowest_empty_orbital": {"eV": 5.88, "percent_on_the_guest": 1}}}}, "DD-RSH-CAM": {"moments_and_shares": "Hirshfeld's and Voronoi's, in our DFT code", "by_charge": {"+4": {"is_settled": false, "nearest_atoms_Å": {"Al": [2.51, 2.51, 2.56, 2.57], "N": [2.58, 2.9, 2.9, 2.91, 2.91, 3.09]}, "largest_move_of_a_host_atom_Å": 2.13, "the_cell's_moment_μB": 2, "moment_on_the_guest_μB": 0.01, "highest_filled_orbital": {"eV": 0.1, "percent_on_the_guest": 0}, "lowest_empty_orbital": {"eV": 3.7, "percent_on_the_guest": 1}}, "+3": {"nearest_atoms_Å": {"Al": [2.4, 2.41, 2.63, 2.86], "N": [2.44, 2.88, 2.88, 3.0, 3.0]}, "largest_move_of_a_host_atom_Å": 2.05, "the_cell's_moment_μB": 1, "moment_on_the_guest_μB": 0.0, "highest_filled_orbital": {"eV": 0.43, "percent_on_the_guest": 1}, "lowest_empty_orbital": {"eV": 4.21, "percent_on_the_guest": 2}}, "+2": {"nearest_atoms_Å": {"Al": [2.4, 2.4, 2.62, 2.8], "N": [2.41, 2.85, 2.85, 2.99, 2.99]}, "largest_move_of_a_host_atom_Å": 1.99, "the_cell's_moment_μB": 0, "highest_filled_orbital": {"eV": 1.21, "percent_on_the_guest": 1}, "lowest_empty_orbital": {"eV": 6.29, "percent_on_the_guest": 1}}, "+1": {"nearest_atoms_Å": {"N": [2.09, 2.49, 2.49], "Al": [2.18, 2.51, 2.56]}, "largest_move_of_a_host_atom_Å": 1.11, "the_cell's_moment_μB": 1, "moment_on_the_guest_μB": 0.13, "highest_filled_orbital": {"eV": -0.04, "percent_on_the_guest": 5}, "lowest_empty_orbital": {"eV": 3.89, "percent_on_the_guest": 12}}, "0": {"nearest_atoms_Å": {"Al": [2.17, 2.5, 2.55, 2.64], "N": [2.27, 2.46, 2.48, 2.64, 2.68], "Sc": [2.49]}, "largest_move_of_a_host_atom_Å": 1.11, "the_cell's_moment_μB": 0, "highest_filled_orbital": {"eV": 0.7, "percent_on_the_guest": 9}, "lowest_empty_orbital": {"eV": 6.84, "percent_on_the_guest": 1}}}}}, "structure": {"host": {"relaxed_in": "r²SCAN", "relaxed_by": "our DFT code", "cell": {"a": 10.037, "b": 6.322, "c": 7.426, "beta": 132.42}, "sites": [["Sc", "2a", 0, 0, 0], ["Al", "2a", 0.0914, 0, 0.6677], ["Al", "2a", 0.5068, 0, 0.0055], ["Al", "2a", 0.5827, 0, 0.6645], ["Al", "4b", 0.2545, 0.253, 0.5017], ["Al", "4b", 0.3413, 0.2476, 0.1728], ["N", "2a", 0.2063, 0, 1.0004], ["N", "2a", 0.2828, 0, 0.6684], ["N", "2a", 0.7005, 0, 0.0034], ["N", "2a", 0.7621, 0, 0.6476], ["N", "4b", 0.0329, 0.2643, 0.1804], ["N", "4b", 0.4455, 0.2523, 0.5034]], "starting_structure": "an ordered model of a disordered alloy, made by putting other elements into a structure from the Materials Project or the Crystallography Open Database and relaxing it with the learned potential PET-OMat"}, "defect_in_r²SCAN": {"supercell_vectors_Å": [[-5.012, 6.322, 5.48], [5.012, 6.322, -5.48], [-5.026, 6.322, -5.484]], "the_16_nearest_atoms_from_the_guest_by_charge_Å": {"+4, not settled": [["Al", 1.07, -2.08, 0.87], ["Al", 1.07, 2.09, 0.87], ["Al", 0.04, 0.0, -2.55], ["N", 1.8, 0.0, -1.82], ["Al", -2.54, 0.0, -0.35], ["N", 0.21, -1.6, 2.41], ["N", 0.21, 1.6, 2.41], ["N", -2.39, -1.53, 0.62], ["N", -2.39, 1.53, 0.62], ["N", -2.12, 0.0, -2.25], ["N", 0.34, -3.16, -0.39], ["N", 0.34, 3.16, -0.39], ["Al", -1.71, -1.56, 2.36], ["Al", -1.71, 1.56, 2.36], ["N", 2.82, -1.66, 0.61], ["N", 2.81, 1.67, 0.61]], "+3": [["Al", 0.71, -2.13, 0.82], ["Al", 0.71, 2.13, 0.82], ["N", -1.77, -0.01, -1.71], ["Al", 0.19, -0.01, -2.62], ["N", -0.18, 1.62, 2.35], ["Al", -2.86, -0.01, -0.19], ["N", -0.18, -1.63, 2.36], ["N", 2.44, 1.64, 0.53], ["N", 2.44, -1.65, 0.53], ["Sc", 2.99, -0.01, -0.53], ["N", 2.09, 0.0, -2.39], ["N", -0.08, 3.14, -0.46], ["N", -0.08, -3.16, -0.46], ["Al", 0.44, -0.01, 3.21], ["N", -2.81, 1.57, 0.65], ["N", -2.81, -1.59, 0.65]], "+2": [["Al", 0.71, 2.14, 0.81], ["Al", 0.71, -2.14, 0.81], ["N", -1.71, -0.01, -1.71], ["Al", 0.09, -0.01, -2.61], ["Al", -2.81, 0.0, -0.27], ["N", -0.19, 1.62, 2.34], ["N", -0.19, -1.63, 2.34], ["N", 2.43, 1.63, 0.51], ["N", 2.43, -1.64, 0.51], ["Sc", 2.98, 0.0, -0.57], ["N", 2.05, 0.0, -2.41], ["N", -0.08, 3.14, -0.48], ["N", -0.08, -3.15, -0.48], ["Al", 0.43, 0.0, 3.2], ["N", -2.83, 1.55, 0.65], ["N", -2.83, -1.56, 0.66]], "+1": [["N", 1.91, 0.8, 0.34], ["Al", -2.04, 0.67, 0.31], ["N", -1.89, -0.88, 1.36], ["Al", 1.89, -0.97, 1.31], ["N", -1.75, 0.72, -1.63], ["Al", 1.79, 0.73, -1.68], ["Sc", -0.98, -2.41, 0.34], ["N", 1.18, -2.42, 0.3], ["N", 0.99, -0.85, -2.45], ["Al", -1.0, -0.87, -2.47], ["N", -1.73, 2.19, 1.29], ["N", 0.97, -0.85, 2.97], ["Al", 1.77, 2.41, 1.3], ["Al", -1.0, -0.86, 3.0], ["Al", 1.63, -2.44, -1.53], ["N", -1.59, -2.43, -1.61]], "0": [["Al", -1.95, 0.81, 0.42], ["N", 2.01, 0.92, 0.43], ["N", -1.7, 0.89, -1.55], ["N", -1.83, -0.74, 1.5], ["Sc", -0.91, -2.27, 0.46], ["Al", 1.95, -0.76, 1.37], ["Al", 1.87, 0.88, -1.49], ["Al", -0.92, -0.71, -2.37], ["N", 1.28, -2.28, 0.41], ["N", 1.09, -0.71, -2.36], ["N", -1.51, -2.27, -1.49], ["N", -1.65, 2.33, 1.4], ["Al", 1.72, -2.29, -1.42], ["N", 1.06, -0.7, 3.07], ["Al", -0.91, -0.71, 3.12], ["Al", 1.89, 2.49, 1.37]]}}}, "notes": {"on all the methods": ["Where this defect is positive, the Ar atom itself probably stays neutral, and the carriers lie mostly on the host's atoms, so those levels aren't Ar's own. It wasn't tested whether the same distortion would hold them without the Ar, and no barrier to it was calculated.", "Charges from +4 to −2 were calculated, in a supercell of 64 atoms whose images lie 9.8 Å apart. There, at one mean-value k-point, away from Γ, VASP relaxed 282 defect structures with PBEsol, and then, with r²SCAN, the best at each charge that the defect held. A relaxation stops, often at its first step in the second functional, once it is predicted to gain under 4 meV more in the first or 8 meV in the second (16 after its first step), and that gain is counted. One that runs out of steps may have up to 50 meV left. The size correction (after Kumagai and Oba) uses a static permittivity of 8.4 to 10.1 by axis. Of the structures in PBEsol, 168 began from random places, at charges of +4, +3, +2, +1, 0, −1 and −2, and 20 of these came to no usable end. An earlier best structure at each such charge was also relaxed further in PBEsol, towards a tolerance of 0.2 meV. Where PBEsol left other forms near the best there, the lowest few were relaxed in r²SCAN too. Last, eleven in PBEsol began from the best structure of a nearby charge. That stage, with its finds carried to nearby charges, lowered the first supercell's own state by 1.64 eV at +4, 1.15 eV at +3 and 0.33 eV at +2. Since the first supercell's size can decide between close structures, nine more of them, at charges of +3, 0, −1 and −2, were relaxed in r²SCAN in a larger one too. So were four that came of relaxing a winner's structure at a nearby charge in the first supercell, at charges of +4, +2, 0 and −1. For the charge +3 such a structure lies 0.17 eV (3% of HSE06's gap) below the earlier choice there, and 0.02 eV above it in the first supercell. It takes that one's place in both cells. For the charge +2 such a structure lies 0.35 eV (7% of HSE06's gap) below the earlier choice there, and 0.43 eV below it in the first supercell. It began from a structure that had won at +3, and takes the earlier one's place in both cells. For the charge −1 such a structure lies 0.47 eV (9% of HSE06's gap) below the earlier choice there, and about level with it in the first supercell. It takes that one's place in both cells. For the charge −2 such a structure lies 0.98 eV (18% of HSE06's gap) below the earlier choice there, and 0.22 eV above it in the first supercell. It takes that one's place in both cells. Of those, one gave no usable comparison. A structure that was replaced didn't go on to the hybrids, in which it could be the lower.", "Only its likeliest places and some random ones were calculated, so a lower one may have been missed.", "A guest that takes a host atom's site, and leaves that atom between the others, can count as this defect too, but the search often misses such forms. The values aren't compared with those of the two as separate defects, which may cost less.", "At a charge of +4, +3 and +2 it has in effect taken one N's site in the first supercell, so the atom without a site is the host's.", "Only the nearest neighbours are listed, so longer bonds may be left out.", "Every value leaves out spin–orbit coupling, which in r²SCAN hardly changes the host's gap.", "The host was relaxed with its symmetry kept. On a coarser k-mesh that both codes took, VASP's gap with the supercell's PAW files differs from our DFT code's in HSE06 by −0.011 eV (−0.2%), and in DD-RSH-CAM by −0.051 eV (−0.8%). The conduction-band bottom is set by our DFT code's gap, so depths below it from VASP's cells would change by as much against VASP's own.", "DD-RSH-CAM's share of exact exchange comes from the electronic permittivity in r²SCAN, and wasn't made self-consistent. Fitted to the screening in the random-phase approximation on r²SCAN's bands, its inverse range is 1.42 Å⁻¹.", "The search can still miss a lower structure. In 91 settled defects of a random sample, twelve further random starting structures at each charge that they held lowered the least energy at some Fermi level by over 0.1 eV in 11, in r²SCAN's first supercell. The median of those falls was 0.4 eV (17% of the gap), and the largest 1.9 eV. Counting unstable charges too, 27 of 424 states fell by over 0.1 eV. This record's search had one more round than was tested there, and how often that still misses a structure wasn't measured.", "At a charge of +2, the search's last stage replaced its earlier state, for a gain of under 0.5 eV. That earlier state could still be the lower in a larger supercell or a hybrid.", "To scale any error here, 0.1 eV is 1.9% of this crystal's gap in HSE06. The tests and other runs of ours that the methods' notes cite mostly used earlier builds of the programs."], "on r²SCAN": ["Aligned by the mean electrostatic potential, HSE06's valence-band top lies 0.62 eV below r²SCAN's, and its conduction-band bottom 0.05 eV above r²SCAN's, whose gap is 4.67 eV with the supercell's settings. Unless it is said below, a deep level stays put while those edges move, so its depth changes by that edge's shift.", "With r²SCAN, VASP also relaxed the states that are stable or nearly so in a larger supercell, of 128 atoms whose images lie 11.9 Å apart, and corrected them likewise. That changed their energies by −0.01 eV at +4, 0.00 eV at +3, +0.15 eV at +2, +0.13 eV at +1, +0.51 eV at 0, +0.66 eV at −1 and +0.52 eV at −2. The results include those changes, while the structures are the first cell's. Any other charge takes the change of the nearest one that was repeated, or of that one's earlier structure where the larger cell chose another. Counting from the valence-band top, and with the structures that the larger cell chose, the first cell alone gave (+4/+3) at 0.52 eV; (+3/+2) at 1.13 eV; (+2/0) at 1.64 eV. Not all of that is settled. A still larger cell might move (+3/+2), (+1/0) and the formation energy by up to as much again, either way.", "No negative state was found to be stable in the gap (though the crossing (0/−1) lies only 0.18 eV inside the conduction band).", "At a charge of 0, it has 3 Al at 2.16 to 2.55 Å, 3 N at 2.26 to 2.48 Å and 1 Sc at 2.49 Å, and one Al atom has moved 1.1 Å away from it. At a charge of +1, with one unpaired electron and 60% of the atoms' spin on one N, it has 3 N at 2.10 to 2.50 Å and 3 Al at 2.17 to 2.56 Å, and one Al atom has moved 1.1 Å away from it. At a charge of +2, it has 4 Al at 2.39 to 2.82 Å, 3 N at 2.42 to 2.86 Å and 1 Sc at 3.04 Å, and one N atom has moved 2.0 Å away from it, and two N have formed a bond of 1.56 Å. At a charge of +3, with one unpaired electron and 61% of the atoms' spin on one N, it has 4 Al at 2.39 to 2.87 Å, 3 N at 2.46 to 2.87 Å and 1 Sc at 3.04 Å, and one N atom has moved 2.0 Å away from it, and two N have formed a bond of 1.42 Å. At a charge of +4, with two unpaired electrons and 76% of the atoms' spin on two N, it has 7 Al at 2.50 to 3.39 Å, 5 N at 2.56 to 2.91 Å and 1 Sc at 3.43 Å, and one N atom has moved 2.1 Å away from it, and two N have formed a bond of 1.30 Å.", "At a charge of −2 it or the atoms near it can rearrange, but the best such structure that was found misses being stable by 0.44 eV where it comes nearest: it has 4 Al at 2.40 to 2.87 Å and 4 N at 2.48 to 2.66 Å, and one Al atom has moved 1.8 Å away from it.", "At a charge of +1 the defect can capture an electron from the conduction-band bottom, which frees 3.42 eV. The atoms then move, by 1.7 amu^½ Å in mass-weighted distance, and give 0.98 eV to phonons, so the emission peaks at 2.43 eV. That relaxation includes its change of −0.02 eV from the first supercell to the larger one in r²SCAN, since that cell changed the two charges' energies unequally. Of the first supercell's 1.00 eV, 0.24 eV is the correction for the cell's size, mostly for the ions' polarisation beyond it. The motion and its forces are only those within the cell. By the forces that set off that motion, the phonons' mean energy is 75 meV, and so the Huang–Rhys factor is 13. That makes the band 0.64 eV wide at half its height in the cold, and 0.67 eV at 300 K. The two states' parabolas cross 1.5 eV up, which is the classical barrier to capture without light. Any error in HSE06's gap passes into these energies. Stiff modes rule the phonons' mean energy, so the Huang–Rhys factor is a lower bound. In our tests of an earlier version of this method in GaN, emission peaks were 0.15 to 0.9 eV too low, or 4 to 26% of its gap.", "At a charge of +4 the last hole lies on the host, is repelled by the defect, and is bound by less than the valence-band top moves from r²SCAN to HSE06, so that charge isn't counted. Whether a charge more positive than +3 is stable isn't known, since that turns on an energy that this method can't give.", "These numbers aren't settled, and are only for information. With the Fermi level at the valence-band top, the formation energy came out at 3.54 eV at a charge of +4. Counted from the valence-band top, the runs put the level (+4/+3) at 0.54 eV.", "The size correction reaches 2.7 eV in the first supercell, so the energy at a charge of +3 is less sure. The charge +1 is stable by only 0.11 eV, which is within this method's error, so it may not be stable at all. HSE06 often makes so wide a gap too narrow, by a few tenths of an eV or, in the widest, by over 2 eV, so levels may lie further from one edge or both than is given, and one just inside the true gap may be missed. The edges' error also passes into the formation energies of charged states, and of those with a shallow or localised carrier.", "The chemical potentials rest on energies at 0 K in r²SCAN, by our DFT code, of the elements, the host and any competing phases, each relaxed within its symmetry and searched for lower magnetic states in small cells. Those phases were picked from lists of known and predicted crystals by earlier calculations and learned potentials' estimates, so one may have been missed. Unmeasured cells that seem to be only the host with a little of the guest weren't counted.", "At a charge of 0 and −1 the larger supercell changed the energy by far more than is usual, so the two cells may have relaxed to different structures, and the energies and levels there are less sure."], "on HSE06": ["Our DFT code then relaxed the perfect cell and eight of the defect's structures in HSE06, on the same lattice. The perfect cell's atoms moved by up to 0.01 Å, which gained 0.01 eV, and the defect's structures were given the same moves beforehand. The valence-band top and the gap of 5.35 eV are HSE06's by our DFT code for the crystal's own cell, whose atoms were relaxed likewise, but on a k-mesh and with its symmetry kept. That hardly changed the gap.", "A charge of +4 isn't counted, since in r²SCAN the last carrier at +4 lies on the host, and is repelled by the defect.", "At each structure's end our DFT code searched for a lower electronic state, with the net spin free. The atoms were held in that search, so it can miss a state that is lower only once they have moved. For the states that count it found none more than 0.03 eV lower.", "With r²SCAN, VASP also relaxed the states that are stable or nearly so in a larger supercell, of 128 atoms whose images lie 11.9 Å apart, and corrected them likewise. That changed their energies by −0.01 eV at +4, 0.00 eV at +3, +0.15 eV at +2, +0.13 eV at +1, +0.51 eV at 0, +0.66 eV at −1 and +0.52 eV at −2. HSE06 wasn't run in that cell, and its energies at those charges are given the same changes. A still larger cell might move a level by up to as much again, either way. Any other charge takes the change of the nearest one that was repeated, or of that one's earlier structure where the larger cell chose another.", "As the Fermi level rises through the gap, the defect's charge seems to go from +4 to +3, then +2, then 0. (+4/+3) isn't settled, and came out 0.53 eV above the valence-band top and 4.82 eV below the conduction-band bottom. (+3/+2) lies 1.25 eV above the valence-band top and 4.10 eV below the conduction-band bottom. (+2/0) lies 1.81 eV above the valence-band top and 3.53 eV below the conduction-band bottom. It takes more than one electron at once, but there the charge +1 lies 0.06 eV higher, so near that a negative U isn't shown. No negative state was found to be stable in the gap (though the crossing (0/−1) lies only 0.16 eV inside the conduction band).", "Counting from the valence-band top, the study from r²SCAN's energies, in the same gap, has (+4/+3) at 0.54 eV; (+3/+2) at 1.27 eV; (+2/+1) at 1.72 eV; (+1/0) at 1.93 eV. Not all of that study's levels are settled.", "At a charge of 0, it has 4 Al at 2.17 to 2.64 Å, 4 N at 2.27 to 2.63 Å and 1 Sc at 2.49 Å, and one Al atom has moved 1.1 Å away from it. At a charge of +2, it has 4 Al at 2.41 to 2.80 Å, 3 N at 2.41 to 2.86 Å and 1 Sc at 3.06 Å, and one N atom has moved 2.0 Å away from it, and two N have formed a bond of 1.55 Å. At a charge of +3, with one unpaired electron and 54% of the atoms' spin on one N, it has 4 Al at 2.41 to 2.85 Å, 3 N at 2.44 to 2.88 Å and 1 Sc at 3.06 Å, and one N atom has moved 2.1 Å away from it, and two N have formed a bond of 1.40 Å. At a charge of +4, with two unpaired electrons and 71% of the atoms' spin on two N, it has 7 Al at 2.51 to 3.39 Å, 5 N at 2.57 to 2.91 Å and 1 Sc at 3.45 Å, and one N atom has moved 2.1 Å away from it, and two N have formed a bond of 1.27 Å.", "At a charge of −2 it can rearrange, but the best such structure that was found misses being stable by 0.29 eV where it comes nearest: it has 4 Al at 2.41 to 2.86 Å and 4 N at 2.49 to 2.67 Å, and one Al atom has moved 1.8 Å away from it.", "The defect's own relaxation in HSE06 gained 0.05 eV at +4, 0.03 eV at +3, 0.01 eV at +2, 0.01 eV at +1, 0.01 eV at 0, 0.02 eV at −1 and 0.01 eV at −2.", "The following capture's numbers are only for information, and aren't settled, since one of its two states isn't counted as stable. At a charge of +2 the defect can capture an electron from the conduction-band bottom, which frees 3.47 eV. The atoms then rearrange, by 15.9 amu^½ Å in mass-weighted distance, and give 2.92 eV to phonons, so the emission peaks at 0.55 eV. Of that relaxation, 0.10 eV is the correction for the cell's size, mostly for the ions' polarisation beyond it. The motion and its forces are only those within the cell. An atom moves by 1.5 Å or more, even to the nearest copy of the final structure. Any error in HSE06's gap passes into these energies. So this capture's relaxation probably includes a step from one well to another, which one pair of parabolas doesn't describe, and no phonon energy, Huang–Rhys factor, barrier or width is given. This capture is at the level (+2/+1), 1.88 eV above the valence-band top and 3.47 eV below the conduction-band bottom. That isn't among the levels above, since the state at a charge of +1 misses being stable by 0.06 eV where it comes nearest. In that state, with one unpaired electron and 59% of the atoms' spin on one N, it has 3 N at 2.09 to 2.51 Å and 2 Al at 2.18 to 2.50 Å, and one Al atom has moved 1.1 Å away from it.", "HSE06 often makes so wide a gap too narrow, by a few tenths of an eV or, in the widest, by over 2 eV, so levels may lie further from one edge or both than is given, and one just inside the true gap may be missed.", "The search can miss holes that are trapped on separate anions, and the hybrid was given a further start for them only where its notes say so, on one choice of atoms. So a state with several holes may lie lower than any here, by some tenths of an eV or more, which would move or add levels on the valence band's side.", "At a charge of 0 and −1 the larger supercell changed the energy by far more than is usual, so the two cells may have relaxed to different structures, and the energies and levels there are less sure."], "on DD-RSH-CAM": ["Our DFT code then relaxed the perfect cell and eight of the defect's structures in DD-RSH-CAM, on the same lattice. The perfect cell's atoms moved by up to 0.01 Å, which gained 0.01 eV, and the defect's structures were given the same moves beforehand. The valence-band top and the gap of 6.00 eV are DD-RSH-CAM's by our DFT code for the crystal's own cell, whose atoms were relaxed likewise, but on a k-mesh and with its symmetry kept. That hardly changed the gap. DD-RSH-CAM's share of exact exchange falls from 100% at short range to 22% at long range, which is the inverse of the crystal's electronic permittivity, and is half way between at 0.3 Å.", "A charge of +4 isn't counted, since in r²SCAN the last carrier at +4 lies on the host, and is repelled by the defect.", "At each structure's end our DFT code searched for a lower electronic state, with the net spin free. The atoms were held in that search, so it can miss a state that is lower only once they have moved. For the states that count it found none more than 0.03 eV lower.", "With r²SCAN, VASP also relaxed the states that are stable or nearly so in a larger supercell, of 128 atoms whose images lie 11.9 Å apart, and corrected them likewise. That changed their energies by −0.01 eV at +4, 0.00 eV at +3, +0.15 eV at +2, +0.13 eV at +1, +0.51 eV at 0, +0.66 eV at −1 and +0.52 eV at −2. DD-RSH-CAM wasn't run in that cell, and its energies at those charges are given the same changes. A still larger cell might move a level by up to as much again, either way. Any other charge takes the change of the nearest one that was repeated, or of that one's earlier structure where the larger cell chose another.", "As the Fermi level rises through the gap, the defect's charge seems to go from +4 to +3, then +2, then +1, then 0. (+4/+3) isn't settled, and came out 1.08 eV above the valence-band top and 4.93 eV below the conduction-band bottom. (+3/+2) lies 1.90 eV above the valence-band top and 4.11 eV below the conduction-band bottom. (+2/+1) lies 2.36 eV above the valence-band top and 3.65 eV below the conduction-band bottom. (+1/0) lies 2.36 eV above the valence-band top and 3.64 eV below the conduction-band bottom. No negative state was found to be stable in the gap (though the crossing (0/−1) lies only 0.09 eV inside the conduction band).", "Counting from the valence-band top, the study from r²SCAN's energies, in HSE06's gap of 5.3 eV, has (+4/+3) at 0.54 eV; (+3/+2) at 1.27 eV; (+2/+1) at 1.72 eV; (+1/0) at 1.93 eV. That puts (+4/+3) 4.81 eV, (+3/+2) 4.07 eV, (+2/+1) 3.63 eV and (+1/0) 3.42 eV below HSE06's conduction-band bottom. Not all of that study's levels are settled.", "At a charge of 0, it has 4 Al at 2.17 to 2.64 Å, 4 N at 2.27 to 2.64 Å and 1 Sc at 2.49 Å, and one Al atom has moved 1.1 Å away from it. At a charge of +1, with one unpaired electron and 64% of the atoms' spin on one N, it has 3 N at 2.09 to 2.49 Å and 2 Al at 2.18 to 2.51 Å, and one Al atom has moved 1.1 Å away from it. At a charge of +2, it has 4 Al at 2.40 to 2.80 Å, 3 N at 2.41 to 2.85 Å and 1 Sc at 3.06 Å, and one N atom has moved 2.0 Å away from it, and two N have formed a bond of 1.54 Å. At a charge of +3, with one unpaired electron and 57% of the atoms' spin on one N, it has 4 Al at 2.40 to 2.86 Å, 3 N at 2.44 to 2.88 Å and 1 Sc at 3.05 Å, and one N atom has moved 2.1 Å away from it, and two N have formed a bond of 1.39 Å. At a charge of +4, with two unpaired electrons and 74% of the atoms' spin on two N, it has 7 Al at 2.51 to 3.40 Å, 5 N at 2.58 to 2.91 Å and 1 Sc at 3.45 Å, and one N atom has moved 2.1 Å away from it, and two N have formed a bond of 1.26 Å.", "At a charge of −2 it can rearrange, but the best such structure that was found misses being stable by 0.13 eV where it comes nearest: it has 4 Al at 2.41 to 2.86 Å and 4 N at 2.49 to 2.67 Å, and one Al atom has moved 1.8 Å away from it.", "The defect's own relaxation in DD-RSH-CAM gained 0.07 eV at +4, 0.04 eV at +3, 0.02 eV at +2, 0.02 eV at +1, 0.01 eV at 0, 0.02 eV at −1 and 0.02 eV at −2.", "At a charge of +1 the defect can capture an electron from the conduction-band bottom, which frees 3.64 eV. The atoms then move, by 1.8 amu^½ Å in mass-weighted distance, and give 1.15 eV to phonons, so the emission peaks at 2.49 eV. Of that relaxation, 0.24 eV is the correction for the cell's size, mostly for the ions' polarisation beyond it. The motion and its forces are only those within the cell. By the forces that set off that motion, the phonons' mean energy is 76 meV, and so the Huang–Rhys factor is 15. That makes the band 0.69 eV wide at half its height in the cold, and 0.73 eV at 300 K. The two states' parabolas cross 1.4 eV up, which is the classical barrier to capture without light. Any error in DD-RSH-CAM's gap passes into these energies. Stiff modes rule the phonons' mean energy, so the Huang–Rhys factor is a lower bound. This hybrid's light, as it's calculated here, wasn't checked against measurement.", "The charge +1 is stable by only 0.01 eV, which is within this method's error, so it may not be stable at all.", "The search can miss holes that are trapped on separate anions, and the hybrid was given a further start for them only where its notes say so, on one choice of atoms. So a state with several holes may lie lower than any here, by some tenths of an eV or more, which would move or add levels on the valence band's side.", "At a charge of 0 and −1 the larger supercell changed the energy by far more than is usual, so the two cells may have relaxed to different structures, and the energies and levels there are less sure. The capture's numbers may then be far off, since its energy includes that change, and its relaxation is the first cell's."]}, "run_times": ["HSE06 single point, with a search for lower states, in our DFT code, 2 runs (64 to 65 atoms): 113 to 172 s each on 8 vCPUs (AMD EPYC).", "HSE06 relaxation, with a search for lower states, in our DFT code, 10 runs (64 to 65 atoms): 65 to 859 s each on 8 vCPUs (AMD EPYC, Intel Xeon).", "HSE06 band edges of the host in our DFT code (16 atoms): 15 s on 16 vCPUs (AMD EPYC).", "HSE06 relaxation of the host's own cell in our DFT code (16 atoms): 73 s on 8 vCPUs (Intel Xeon).", "HSE06 band edges of the host in our DFT code (16 atoms): 43 s on 8 vCPUs (AMD EPYC).", "DD-RSH-CAM single point, with a search for lower states, in our DFT code, 2 runs (64 to 65 atoms): 147 to 198 s each on 8 vCPUs (AMD EPYC, Intel Xeon).", "DD-RSH-CAM relaxation, with a search for lower states, in our DFT code, 9 runs (64 to 65 atoms): 95 to 2,514 s each on 8 vCPUs (AMD EPYC, Intel Xeon).", "DD-RSH-CAM band edges of the host in our DFT code (16 atoms): 23 s on 16 vCPUs (AMD EPYC).", "DD-RSH-CAM relaxation of the host's own cell in our DFT code (16 atoms): 127 s on 8 vCPUs (Intel Xeon).", "DD-RSH-CAM band edges of the host in our DFT code (16 atoms): 192 s on 8 vCPUs (Intel Xeon).", "HSE06 single point of a reference in our DFT code (1 atoms): 11 s on 8 vCPUs (AMD EPYC).", "r²SCAN single point, with a search for lower states, in our DFT code, 6 runs (64 to 65 atoms): 20 to 72 s each on 8 vCPUs (AMD EPYC, Intel Xeon).", "r²SCAN single point of a reference in our DFT code (1 atoms): 6 s on 8 vCPUs (AMD EPYC).", "G₀W₀ of the host in our DFT code (16 atoms): 19 s on 16 vCPUs (AMD EPYC).", "G₀W₀ of a doped supercell in our DFT code, 2 runs (65 atoms): 64 to 97 s each on 16 vCPUs (AMD EPYC, Intel Xeon)."]}